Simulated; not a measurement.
{"material": "amorphous SiO₂/largely crystalline HfO₂ with an oxide layer of 75% B and 25% Li", "family": "dipole layers between amorphous silica and largely crystalline hafnia", "design": {"dopant": "Li", "codopant": "B", "share": 75}, "added_cations_1e14_per_cm2": {"B": 5.44, "Li": 1.81}, "method": "Learned potentials made this structure. NEP89 quenched the two films, and PET-MAD relaxed them, and then, with every mass set to 25 u, melted the middle of the stack at 5000 K, held it at 3200 K for 4.5 ps, cooled it to 1400 K in 9 ps and then to 100 K, and relaxed it. r²SCAN in our DFT code at 500 eV (PAW, Γ point, dipole correction) then relaxed it for up to 12 steps, towards 0.12 eV/Å. Atoms tagged 0 stayed where the potentials put them, and those tagged 2 moved as one body. The undoped stacks' and crystalline oxides' values were calculated beforehand in our DFT code, with the same PAW files. A threshold shift is the vacuum step of a blank, which is the same stack with a layer of HfO₂, less this stack's.", "check_against_measurements": {"summary": "This method missed its check against measured shifts twice. At first, against the stack with no layer, only three of La, Al, Y, Mg and Sc had the right sign, where four were asked. The blank was brought in after that, and Ti, Ta, Sr and three lanthanides were tried, the last with Y standing in for them in the melt. Differences between layers were then 0.32 V off (root mean square), where 0.25 was allowed and predicting no change gives 0.44. Against the blank, ten of the 11 shifts were too negative, and two of the three measured as positive weren't reproduced. The most negative shift was about twice the largest reported for it, and for the four new elements with negative measured shifts, differences were no better than predicting none. So the check supports a large change's direction, and not its size. Most measured doses are unknown, and two values are inferred from abstracts. The other elements, and the gap, thickness and energy, are unchecked.", "properties": {"threshold shift": {"bar": "missed, with differences between layers 0.32 V off, where 0.25 was allowed and predicting no change gives 0.44, and two of three measured positive shifts not reproduced", "least_change_taken_as_resolved": "0.75 V"}}}, "limits": "There is no silicon channel, gate metal or fixed charge, and the layer was put at the interface by hand. The potentials have no explicit long-range electrostatics. PET-MAD's energies favour large dipoles more than r²SCAN's do, so it probably exaggerates differences between layers. The slab's free faces can set its gap. The melt's height is fixed by an assumed volume for each oxide, which the added thickness mostly repeats.", "zero_of_the_shifts": "The blank only adds HfO₂ to HfO₂, which should shift nothing, yet its vacuum step lies 0.26 ± 0.05 V from that of the stack with no layer, for an unknown cause. So the zero of these shifts is unsure by about that much, and those from the blank were mostly more negative than the measured ones.", "cells": 128, "threshold_shift_V": {"mean": -0.619, "standard_error": 0.096}, "added_thickness_angstrom": {"mean": 1.852, "standard_error": 0.023}, "slab_gap_r2SCAN_plus_HSE06_opening_eV": {"mean": 4.872, "standard_error": 0.076}, "energy_per_cation_from_crystalline_oxide_eV": {"mean": -0.177, "standard_error": 0.029}, "single_cells_shifts_V": [1.02, -1.83, -2.09, -0.14, -1.7, 0.61, -0.69, -0.69, -0.43, -3.02, -0.65, -1.1, -0.93, -3.01, 2.1, -1.01, -0.63, -1.13, -1.68, 0.04, -0.72, -3.1, 0.82, 1.34, -0.81, 0.05, -0.73, -1.02, -0.78, -0.14, -1.42, -1.69, -1.68, -0.06, 1.22, 0.24, -0.18, -2.53, -2.02, -0.38, 0.18, 0.01, -0.22, -0.15, -1.06, 0.52, -0.31, 0.14, 0.29, -2.63, 0.4, -0.45, -1.53, 0.68, -0.21, 0.3, -1.06, -2.66, -0.4, -2.36, -1.03, -0.14, -1.09, -2.91, -0.47, -0.16, -2.32, -0.55, -0.63, 0.83, 0.34, -0.37, 2.96, -0.39, -0.24, 0.06, -1.94, -1.76, -1.54, -1.17, -1.17, -0.07, -1.48, -2.44, 0.02, -0.6, -0.86, -0.43, -0.66, -1.03, -0.24, -0.05, -0.83, 0.82, -0.15, -1.98, -0.43, -1.57, 0.52, -1.0, -0.18, -2.38, 0.57, 1.29, 0.33, -0.07, -0.42, -1.58, -0.77, -1.69, -2.04, -0.61, -1.3, -2.02, 0.55, -0.53, -0.07, -2.12, 0.17, 0.83, 0.43, -0.76, 1.07, -0.85, -0.14, 0.76, 0.35, -0.9], "report": "Means over 128 cells, each ± its standard error. Learned potentials melted, quenched and relaxed them, and r²SCAN relaxed their middles further.\nThreshold shift from the blank: −0.62 ± 0.10 V. Single cells scatter by 1.08 V, with quartiles of −1.20, −0.54 and +0.02 V.\nThat is a dipole of −0.23 ± 0.04 D for each added cation, counted positive where the hafnia's side is positive.\nFrom the stack with no layer, the shift would be −0.35 ± 0.10 V. The check against measurements didn't settle which zero is better.\nFormal ionic charges on the same atoms, with no electronic screening, would give −0.59 ± 0.28 V from the blank.\nIn 4 of the cells, HSE06 at fixed atoms moves the shift by −0.03 ± 0.03 V. That isn't included.\nNo measured shift was compared for B.\nNo measured shift was compared for Li.\nB: effective coordination number 3.0, with B–O bonds of 1.37 Å. Of its oxygens, 27% also bind Si and 63% Hf. Its depths have a standard deviation of 1.8 Å.\nLi: effective coordination number 3.1, with Li–O bonds of 1.97 Å. Of its oxygens, 39% also bind Si and 63% Hf. Its depths have a standard deviation of 2.4 Å.\nAgainst the stack with no layer, Si–O–Si bridges change by +0.1 ± 0.2 a cell, and oxygens on just one Si by −0.2 ± 0.3. Against the blank, whose HfO₂ itself opens about two bridges, they change by +2.2 ± 0.2 and −4.3 ± 0.3.\nThickness added to the stack with no layer: +1.85 ± 0.02 Å. The melt was held 1.77 Å taller, by an assumed 24.4 Å³ for each added cation with its oxygen, so this thickness mostly repeats an input.\nGap of the whole slab: 4.87 ± 0.08 eV, against 5.09 in the blank. It is r²SCAN's mean of 3.83 eV, plus the 1.04 eV that HSE06 adds in 4 of the cells.\nIn r²SCAN the highest filled state lies 94% on O, with 31% in the two unmelted outer layers. In r²SCAN the lowest empty state lies 46% on O, 46% on Hf, 8% on Si, with 73% in the two unmelted outer layers. A state's shares are as our DFT code divides it among the atoms, and another division would give other shares.\nEnergy to take in a cation from B₂O₃ (space group 152, relaxed in r²SCAN in VASP) and Li₂O (space group 225, relaxed in r²SCAN in VASP): −0.18 ± 0.03 eV. It includes what the fast quench leaves in the glass.\nr²SCAN's root mean square force on the melted atoms was 0.22 eV/Å before it relaxed them. The largest force left in a cell has a median of 0.10 eV/Å, and is at most 1.59.", "run_times": ["melt and quench of 2 cells with the learned potential PET-MAD, 64 runs (162 atoms): 2,270 to 5,914 s each on 4 vCPUs (AMD EPYC, Intel Xeon).", "r²SCAN relaxation in our DFT code, 128 runs (162 atoms): 100 to 643 s each on 16 vCPUs (AMD EPYC, Intel Xeon).", "HSE06 single point in our DFT code, 4 runs (162 atoms): 391 to 588 s each on 16 vCPUs (AMD EPYC)."]}